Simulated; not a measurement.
{"formula": "Cu2MoO4", "space_group": "Fddd", "property": "point defect", "of": {"defect": "interstitial H"}, "method": {"name": "DD-RSH-CAM supercell at one k-point, with the atoms held where r²SCAN left them after a search in PBEsol, and corrected for its size", "program": "VASP 6.6.1, with our DFT code for the band gap and the permittivities, and pydefect 0.10.1 for the correction", "known_error": "Hydrogen's levels were 0.13 eV from measured ones on average in eight semiconductors."}, "notes": ["Charges from +1 to −1 were calculated, in a supercell of 70 atoms whose images lie 9.9 Å apart. There, at one mean-value k-point, away from Γ, VASP relaxed eleven defect structures with PBEsol, and then, with r²SCAN, the best at each charge that the defect held. A relaxation stops, often at its first step in the second functional, once it is predicted to gain under 4 meV more in the first or 8 meV in the second, and that gain is counted. One that runs out of steps may have up to 50 meV left. The size correction (after Kumagai and Oba) uses a static permittivity of 7.4 to 9.7 by axis.", "Only its likeliest places were calculated, so a lower one may have been missed. Only the nearest neighbours are listed, so longer bonds may be left out.", "The remaining notes are on the crystal's structure and ground state.", "r²SCAN binds monovalent Cu in oxides too weakly against divalent Cu and the metal, by about 0.1 eV for each Cu atom in our test against measurement. So it makes Cu₂O unstable against CuO and Cu, though the real one is stable.", "r²SCAN puts Cu's and Ag's filled d levels too high, so such a compound's gap is typically 0.8 to 1.5 eV too narrow, and can close."], "caution": "Some of these results are doubtful; see the notes after them.", "structure": {"origin_choice": 2, "cell": {"a": 8.917, "b": 9.26, "c": 9.949}, "sites": [["Cu", "16g", 0.125, 0.125, 0.4927], ["Mo", "8a", 0.125, 0.125, 0.125], ["O", "32h", -0.0133, 0.267, 0.4833]], "relaxed_in": "r²SCAN", "starting_structure": "a calculated one from the Open Quantum Materials Database"}, "values": {"host_band_gap_eV": 3.54, "stable_charges": [1, 0, -1], "transition_levels": [{"charges": "+1/0", "above_valence_band_eV": 1.31, "below_conduction_band_eV": 2.23}, {"charges": "0/-1", "above_valence_band_eV": 2.66, "below_conduction_band_eV": 0.89}]}, "ground_state": {"method": "r²SCAN", "program": "our DFT code", "energy_above_hull_meV_per_atom": 52, "magnetic_order": "none"}, "notes_on_the_results": {"notes": ["VASP then ran DD-RSH-CAM on four of the defect's structures and on the perfect cell, with the atoms held. Those are the states that were stable in r²SCAN or might become so, and the hybrid hasn't tested any other charge. The valence-band top is the perfect cell's highest level, moved by r²SCAN's step from its k-point to the true top, and the gap of 3.5 eV is DD-RSH-CAM's by our DFT code. DD-RSH-CAM's share of exact exchange falls from 100% at short range to 18% at long range, which is the inverse of the crystal's electronic permittivity, and is half way between at 0.4 Å. Where a band edge is made of d levels whose shell isn't full, DD-RSH-CAM's gap can be far too wide: by 1 to 3 eV in the monoxides from MnO to NiO (Liu et al., 2020, J. Phys.: Condens. Matter 32, 015502). In our tests it is 0.7 eV too wide in TiO₂, whose shell is empty, and in LiCoO₂, whose cobalt has no moment, it is 6.5 eV where HSE06 gives 4.2. In our tests DD-RSH-CAM gives Cu₂O its measured gap, but makes those of CuCl, CuBr and CuI 0.5 to 0.8 eV too wide.", "As the Fermi level rises through the gap, the defect's charge goes from +1 to 0, then −1. (+1/0) lies 1.31 eV above the valence-band top and 2.23 eV below the conduction-band bottom. (0/−1) lies 2.66 eV above the valence-band top and 0.89 eV below the conduction-band bottom.", "Counting from the valence-band top, the study from r²SCAN's energies, in HSE06's gap of 2.5 eV, has (+1/0) at 1.08 eV; (0/−1) at 1.14 eV. That puts (+1/0) 1.46 eV and (0/−1) 1.40 eV below HSE06's conduction-band bottom.", "At a charge of +1, it has 1 O at 1.06 Å. At a charge of 0, with one unpaired electron and 81% of the atoms' spin on one Cu, it has 3 Cu at 1.64 to 1.81 Å. At a charge of −1, it has 3 Cu at 1.60 to 1.86 Å, and one O atom has moved 0.9 Å away from it.", "At a charge of 0, DD-RSH-CAM leaves a force of 1.2 eV/Å, net of any in the perfect cell, on an atom, so that state might gain up to some tenths of an eV by relaxing.", "At a charge of −1 at least one starting structure didn't settle, or rearranged the whole cell, and is left out.", "The remaining notes are on the crystal's structure and ground state.", "The crystal's relaxation moved far from the starting structure."]}, "run_times": {"this_property": ["Our DFT code, r²SCAN DFPT permittivity and Born charges with their ground state (14 atoms, 75 k-points, further k-points of its own for the field's response): 17 s on 16 vCPUs (AMD EPYC).", "Our DFT code, RPA@r²SCAN dielectric matrix at one q-point with its ground state (14 atoms, 4 k-points, 857 empty bands, 150 eV screening cutoff): 24 s on 16 vCPUs (AMD EPYC).", "Our DFT code, DD-RSH-CAM single point (14 atoms, 4×4×4 k-mesh): 60 s on 16 vCPUs (AMD EPYC).", "Our DFT code, DD-RSH-CAM's screened stand-in single point with band energies (14 atoms, 4×4×4 k-mesh, bands at 2 k-points): 87 s on 16 vCPUs (AMD EPYC).", "Our DFT code, r²SCAN single point (14 atoms, 4×4×4 k-mesh): 17 s on 4 vCPUs (Intel Xeon Platinum 8259CL).", "Our DFT code, HSE06 single point with band energies (14 atoms, 4×4×4 k-mesh, bands at 2 k-points): 68 s on 16 vCPUs (AMD EPYC).", "Our DFT code, r²SCAN single point with band energies (14 atoms, 5×5×5 k-mesh, bands at 4 k-points): 36 s on 4 vCPUs (AMD EPYC 7R43).", "Our DFT code, r²SCAN DFPT Γ-point phonons, permittivity and Born charges with their ground state (14 atoms, 75 k-points, further k-points of its own for the field's response): 2.5 min on 4 vCPUs (Intel Xeon 6975P-C).", "pydefect, finite-size charge corrections, 19 runs: 2 to 3 s each on 4 vCPUs, summing to 42 s.", "Its runs, timed or not, include those on the perfect crystal, and the semilocal search for the defect's structures."]}}